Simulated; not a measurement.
{"formula": "Tl2Sr3O6", "space_group": "Pbam", "property": "effective masses", "method": {"name": "r²SCAN without spin–orbit coupling or phonons, as the bare bands' conductivity masses, averaged over each edge's carriers at 300 K", "program": "The DFT code and BoltzTraP2 26.3.1", "known_error": "In our tests against HSE06 with spin–orbit coupling, r²SCAN's mean masses were 8% off for the electrons of 12 semiconductors and 13% off for the holes of nine, which were mostly too light."}, "notes": ["A carrier's mass is the harmonic mean over directions.", "The distance to the next band is the least at one k-point, among the states within 0.1 eV of the edge.", "The remaining notes are on the crystal's structure and ground state.", "The gap in r²SCAN is typically 20 to 30% too narrow, by our tests."], "structure": {"cell": {"a": 11.902, "b": 16.974, "c": 3.487}, "sites": [["Tl", "4g", 0.0915, 0.1458, 0], ["Tl", "4g", 0.1321, 0.5417, 0], ["Sr", "4h", 0.0948, 0.3524, 0.5], ["Sr", "4h", 0.1335, 0.9574, 0.5], ["Sr", "4h", 0.1754, 0.7259, 0.5], ["O", "2a", 0, 0, 0], ["O", "2d", 0, 0.5, 0.5], ["O", "4g", 0.0628, 0.6533, 0], ["O", "4g", 0.1846, 0.2601, 0], ["O", "4g", 0.2122, 0.4337, 0], ["O", "4h", 0.0254, 0.8295, 0.5], ["O", "4h", 0.2123, 0.0957, 0.5]], "relaxed_in": "r²SCAN", "starting_structure": "a calculated one from the Materials Project"}, "values": {"electron_mass_mₑ": 0.37, "electron_masses_by_direction_mₑ": {"along b": 0.31, "along c": 0.38, "along a": 0.46}, "electron_density_of_states_mass_mₑ": 0.36, "effective_density_of_conduction_states_at_300_K_per_cm3": 5.5e+18, "conduction_bottom_at": "Γ", "distance_to_the_next_conduction_band_eV": 0.59, "hole_mass_mₑ": 1.8, "hole_masses_by_direction_mₑ": {"along b": 1.1, "along a": 2.2, "along c": 2.8}, "hole_density_of_states_mass_mₑ": 2.3, "effective_density_of_valence_states_at_300_K_per_cm3": 8.8e+19, "valence_top_at": "Γ", "distance_to_the_next_valence_band_eV": 0.02}, "ground_state": {"method": "r²SCAN", "program": "dft", "energy_above_hull_meV_per_atom": 5, "magnetic_order": "none"}, "run_times": {"this_property": ["r²SCAN single point with band energies, 6 runs (44 atoms, 20 k-points): from 18 s (bands at 24 k-points) to 1.9 min (bands at 320 k-points) on 16 vCPUs, summing to 8.5 min.", "r²SCAN single point with band energies (44 atoms, 20 k-points, bands at 1 k-point): 30 s on 4 vCPUs (AMD EPYC).", "BoltzTraP2, band interpolation and Boltzmann transport (44 atoms, 10 bands, 575 irreducible k-points): 9 s on 4 vCPUs (AMD EPYC).", "Together these used 2.3 vCPU-hours."]}}